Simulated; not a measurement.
{"formula": "Gd3Cu4Ge4", "space_group": "Immm", "property": "electric field gradients and quadrupole couplings", "method": {"name": "r²SCAN", "program": "dft", "known_error": "In our tests on 74 crystals, none a known magnet or with a U, 83 quadrupole couplings lay typically 10% from the measured ones, but small ones can be far off, and in four salts with nearly degenerate d orbitals Fe's Mössbauer splittings were mostly 1.6 to 3 times too large."}, "notes": ["The gradients are for atoms at rest. Vzz is the tensor's principal value of largest size. A coupling is the size of eQVzz/h, for the isotope's tabulated quadrupole moment Q (Stone, IAEA, INDC(NDS)-0833, 2021). A site's number counts its element's sites in the structure's order.", "Spin–orbit coupling is left out, which can move the gradients at and beside Gd. In our tests it moved some heavy elements' by next to nothing, and Bi's in Bi₂Se₃ by over half.", "The gradient at Gd1 and Gd2 is less sure than the known error says: in our tests on three metals, Gd's was 0.4 to 1.6 times the measured one.", "The gradients are those of the magnetic state, whose order, uneven filling of the orbitals or slight distortion can give a site a gradient or an asymmetry that the structure's symmetry forbids. Where it makes a site's atoms differ, the largest is given. An NQR line leaves out the hyperfine field of that order, which would split it.", "The remaining notes are on the crystal's structure and ground state.", "r²SCAN can choose the wrong magnetic order in a metal."], "caution": "Some of these results are doubtful; see the notes after them.", "values": {"sites": {"Gd1": {"Vzz_1e21_V_per_m2": 6.59, "asymmetry": 0.83, "isotope": "155Gd", "quadrupole_coupling_size_MHz": 202, "highest_NQR_line_MHz": 112}, "Gd2": {"Vzz_1e21_V_per_m2": 6.6, "asymmetry": 0.21, "isotope": "155Gd", "quadrupole_coupling_size_MHz": 203, "highest_NQR_line_MHz": 102}, "Cu": {"Vzz_1e21_V_per_m2": -1.79, "asymmetry": 0.66, "Vzz_axis": "at 23° to its shortest bond (to Cu)", "isotope": "63Cu", "quadrupole_coupling_size_MHz": 9.5, "highest_NQR_line_MHz": 5.08}, "Ge1": {"Vzz_1e21_V_per_m2": 7.69, "asymmetry": 0.66, "isotope": "73Ge", "quadrupole_coupling_size_MHz": 36.4, "highest_NQR_line_MHz": 5.86}, "Ge2": {"Vzz_1e21_V_per_m2": 7.51, "asymmetry": 0.75, "isotope": "73Ge", "quadrupole_coupling_size_MHz": 35.6, "highest_NQR_line_MHz": 5.65}}}, "structure": {"cell": {"a": 4.225, "b": 6.637, "c": 13.991}, "sites": [["Gd", "2a", 0, 0, 0], ["Gd", "4j", 0.5, 0, 0.3682], ["Cu", "8l", 0, 0.3128, 0.3326], ["Ge", "4h", 0, 0.1889, 0.5], ["Ge", "4i", 0, 0, 0.2165]], "relaxed_in": "r²SCAN", "starting_structure": "a calculated one from the Materials Project"}, "ground_state": {"method": "r²SCAN", "program": "dft", "energy_above_hull_meV_per_atom": 0, "magnetic_order": "antiferromagnetic", "kind_of_order_is_decided_in_this_method": false}, "notes_on_the_results": {"notes": ["By Löwdin's projections, Cu's d orbitals hold 9.71 electrons, and dxy + dx²−y² − (dxz + dyz)/2 − dz² is +0.01, with z along the axis of Vzz. These counts move charge from anions to cations, so they compare only between sites with like neighbours, and to about 0.03 electron. A positive imbalance makes Vzz more positive, but uneven p orbitals, which aren't counted, often outweigh it.", "At Gd1, Gd2, Ge1 and Ge2, a coarser mesh of k-points may change the gradient by up to a quarter, or by 0.04 × 10²¹ V/m² where it is small.", "Where the asymmetry is near 1, Vzz's sign and axis say little.", "The remaining notes are on the crystal's structure and ground state.", "The magnetic order is undecided, since the lowest states are too close to rank with confidence."]}, "run_times": {"this_property": ["r²SCAN single point with electric field gradients, 2 runs (22 atoms, spin-polarised): 85 s (240 k-points) and 2.0 min (462 k-points) on 16 vCPUs (AMD EPYC).", "r²SCAN single point (22 atoms, 240 k-points, spin-polarised): 1.9 min on 16 vCPUs (AMD EPYC).", "Together these used 87 vCPU-minutes."]}}